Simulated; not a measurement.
{"material": "amorphous SiO₂/largely crystalline HfO₂ with an oxide layer of 50% Eu and 50% Rb", "family": "dipole layers between amorphous silica and largely crystalline hafnia", "design": {"dopant": "Eu", "codopant": "Rb", "share": 50}, "added_cations_1e14_per_cm2": {"Eu": 3.63, "Rb": 3.63}, "method": "Learned potentials made this structure. NEP89 quenched the two films, and PET-MAD relaxed them, and then, with every mass set to 25 u, melted the middle of the stack at 5000 K, held it at 3200 K for 4.5 ps, cooled it to 1400 K in 9 ps and then to 100 K, and relaxed it. r²SCAN in VASP at 420 eV (PAW, Γ point, dipole correction) then relaxed it for up to 12 steps, towards 0.12 eV/Å. Atoms tagged 0 stayed where the potentials put them, and those tagged 2 moved as one body. A threshold shift is the vacuum step of a blank, which is the same stack with a layer of HfO₂, less this stack's. The learned potential is poor for open 4f shells, so it melted Y in place of Eu, and only the DFT relaxation tells the two apart. There Eu is trivalent, with its 4f electrons held in the core, so their levels are left out of the gap. Our DFT code has no PAW file of Eu, Gd or Yb with 4f in the core, so VASP calculated these cells. The undoped ones are our DFT code's.", "check_against_measurements": "This method missed its check: for six elements, differences between mean shifts were 0.32 V off, where 0.25 was allowed and predicting no change gives 0.44. That supports a large change's direction, and not its size. The other quantities are unchecked. No measured shift was compared for Eu. No measured shift was compared for Rb.", "limits": "There is no silicon channel, gate metal or fixed charge, and the layer was put at the interface by hand. The potentials have no explicit long-range electrostatics. PET-MAD's energies favour large dipoles more than r²SCAN's do, so it probably exaggerates differences between layers. The slab's free faces can set its gap. The melt's height is fixed by an assumed volume for each oxide, which the added thickness mostly repeats.", "note": "This is one small glass. Its step scatters from glass to glass by 0.6 to 1.2 V, depending on the layer, so only the mean of many is a prediction. A state's shares are of its weight inside VASP's PAW spheres, and another division would give other shares.", "zero_of_the_shifts": "The blank only adds HfO₂ to HfO₂, which should shift nothing, yet its vacuum step lies 0.26 ± 0.05 V from that of the stack with no layer, for an unknown cause. So the zero of these shifts is unsure by about that much, and those from the blank were mostly more negative than the measured ones.", "threshold_shift_of_all_cells_V": {"mean": -1.35, "standard_error": 0.097, "cells": 124, "mean_from_the_stack_with_no_layer": -1.085}, "r2SCAN": {"vacuum_step_hafnia_less_silica_eV": -0.223, "slab_gap_eV": 3.575, "highest_filled_state_shares": {"O": 0.93, "Si": 0.01, "Hf": 0.03, "Eu": 0.03, "Rb": 0.0}, "lowest_empty_state_shares": {"O": 0.17, "Si": 0.0, "Hf": 0.83, "Eu": 0.0, "Rb": 0.0}, "threshold_shift_V": -1.452, "largest_force_left_eV_per_angstrom": 0.714, "dopants": {"Eu": {"effective_coordination_number": 5.78, "oxygen_bond_angstrom": 2.344, "share_of_its_oxygens_on_Si": 0.35, "share_of_its_oxygens_on_Hf": 0.65}, "Rb": {"effective_coordination_number": 6.48, "oxygen_bond_angstrom": 2.95, "share_of_its_oxygens_on_Si": 0.74, "share_of_its_oxygens_on_Hf": 0.26}}, "Si_O_Si_bridges": 43, "oxygens_on_one_Si": 9, "O_O_bonds": 0}, "structure_from_the_learned_potentials": {"cell_angstrom": [10.5, 10.5, 30.0], "elements": "O O O Si O O O Si Si Si O O O O Si O O O O O O O O O O Si Si O O O Si Si O Si O O Si O O O Si Si Si O Si O O Si O O O O O O O O Si O Si O O Si Si O Si O Si Si O Si O O O Hf O O Hf O O Hf O O O Hf O O Hf Hf Hf O O Hf Hf O O O Hf Hf O O O O O O O Hf O Hf Hf Hf O O O O O O O Hf O O Hf O O Hf O Hf O O O Hf Hf O Hf O O O O O O O O Hf Hf O O Eu O O Eu Eu O Rb O Eu Rb O Rb O Rb O", "tags": "1001110110101101100000101001101011100010000010100111001000101100001101112212211111121222211122112122221221111212122211112211211111112121122221211111111111111111", "positions_angstrom": [[8.187, 0.663, 13.15], [8.244, 7.063, 5.435], [1.873, 1.411, 7.254], [3.463, 5.548, 11.33], [2.363, 6.34, 10.44], [3.166, 6.038, 12.841], [1.326, 9.439, 7.524], [6.353, 5.005, 10.872], [10.027, 2.72, 9.912], [7.905, 9.722, 8.731], [8.969, 5.874, 13.902], [9.821, 8.393, 6.713], [2.681, 8.653, 12.499], [0.206, 1.397, 12.864], [4.308, 3.884, 6.644], [2.534, 0.776, 11.852], [5.816, 3.533, 10.322], [9.495, 9.501, 9.06], [7.973, 9.884, 5.52], [5.726, 4.216, 5.92], [7.394, 2.097, 5.788], [3.8, 10.243, 7.749], [9.13, 1.181, 15.574], [7.485, 3.846, 7.837], [7.33, 5.687, 9.734], [7.238, 3.66, 6.224], [0.405, 1.994, 7.004], [0.948, 2.63, 10.675], [7.046, 4.41, 14.954], [1.698, 5.361, 7.99], [6.18, 9.271, 11.222], [2.68, 9.256, 8.371], [3.373, 4.023, 10.739], [3.053, 9.824, 11.462], [8.99, 1.917, 10.908], [7.784, 0.582, 7.85], [1.443, 4.853, 6.46], [3.001, 4.612, 5.949], [2.267, 3.132, 13.045], [8.394, 4.509, 5.445], [8.338, 4.94, 8.695], [3.43, 1.327, 7.644], [1.965, 6.646, 8.93], [0.536, 7.417, 8.986], [8.36, 10.493, 14.704], [4.382, 4.26, 8.248], [9.437, 4.226, 9.682], [0.031, 8.687, 8.116], [7.431, 8.528, 7.692], [2.487, 9.542, 9.962], [4.722, 9.859, 11.381], [6.938, 8.253, 12.055], [0.649, 3.451, 6.367], [0.347, 5.81, 5.656], [6.9, 9.916, 9.961], [4.195, 2.248, 6.556], [9.213, 5.822, 5.972], [9.158, 5.789, 7.598], [8.009, 4.613, 13.684], [9.852, 1.128, 6.124], [3.429, 7.599, 14.924], [1.585, 2.103, 12.122], [8.248, 0.815, 6.296], [3.086, 7.684, 8.311], [8.273, 8.459, 6.277], [10.147, 2.132, 8.399], [2.522, 7.4, 13.605], [4.342, 3.371, 9.61], [3.798, 1.894, 9.116], [9.133, 1.836, 12.549], [0.995, 7.226, 13.97], [5.027, 5.966, 11.022], [9.236, 0.988, 22.289], [5.313, 9.824, 22.99], [5.48, 4.331, 18.545], [4.039, 2.682, 24.187], [5.512, 6.145, 22.677], [8.836, 9.589, 20.587], [7.317, 6.898, 21.64], [4.001, 4.428, 19.919], [1.218, 2.377, 20.94], [2.859, 0.659, 14.871], [10.214, 7.801, 18.71], [2.932, 7.707, 23.934], [10.199, 3.523, 18.85], [1.144, 4.358, 22.494], [5.406, 2.612, 22.647], [7.866, 0.945, 23.825], [0.475, 6.354, 22.477], [1.188, 9.951, 20.647], [6.93, 10.059, 15.212], [7.152, 0.04, 20.224], [2.692, 4.361, 23.796], [3.493, 9.662, 24.382], [9.03, 3.775, 21.955], [4.904, 6.148, 20.554], [0.074, 2.556, 22.754], [2.528, 1.098, 20.591], [6.112, 8.093, 23.479], [6.961, 5.932, 24.174], [3.898, 4.265, 22.151], [6.427, 4.33, 22.27], [2.383, 0.67, 18.692], [8.826, 9.466, 23.787], [1.238, 8.302, 23.024], [0.531, 5.663, 18.503], [7.76, 7.299, 16.389], [3.204, 0.786, 16.783], [8.601, 3.802, 19.954], [8.087, 7.566, 23.348], [5.433, 9.591, 20.876], [9.235, 2.615, 24.307], [4.936, 7.316, 17.772], [1.561, 2.691, 24.359], [1.663, 6.116, 24.238], [1.216, 0.699, 22.819], [7.314, 2.198, 20.132], [4.77, 7.935, 19.734], [8.834, 3.256, 13.231], [1.083, 1.914, 16.502], [10.324, 9.795, 22.226], [3.966, 7.735, 22.276], [9.614, 7.818, 21.927], [5.99, 2.39, 18.366], [6.25, 0.002, 24.565], [3.134, 7.947, 16.953], [2.896, 8.359, 19.051], [6.582, 0.384, 18.368], [1.563, 6.665, 17.032], [0.871, 9.513, 18.692], [9.803, 2.06, 17.368], [8.057, 5.576, 19.26], [7.998, 4.258, 23.672], [6.942, 8.379, 19.256], [6.529, 0.883, 22.26], [2.351, 4.898, 19.044], [7.839, 3.048, 17.725], [6.76, 2.697, 24.155], [9.391, 5.991, 23.684], [3.916, 0.885, 22.311], [4.117, 5.973, 24.196], [8.631, 7.437, 20.082], [2.792, 1.081, 23.958], [4.363, 2.379, 20.1], [1.607, 9.475, 16.751], [6.483, 8.989, 17.078], [9.517, 9.327, 14.655], [9.949, 0.379, 18.302], [7.448, 5.257, 17.065], [0.789, 0.315, 14.959], [9.744, 5.334, 16.924], [2.041, 4.36, 15.313], [4.656, 2.116, 16.918], [9.867, 7.106, 15.531], [5.103, 2.119, 13.979], [10.404, 5.924, 20.497], [5.973, 7.02, 14.147], [4.342, 9.671, 16.871], [9.723, 7.487, 11.788], [7.057, 4.874, 12.304]]}, "structure_after_r2SCAN": {"cell_angstrom": [10.5, 10.5, 30.0], "elements": "O O O Si O O O Si Si Si O O O O Si O O O O O O O O O O Si Si O O O Si Si O Si O O Si O O O Si Si Si O Si O O Si O O O O O O O O Si O Si O O Si Si O Si O Si Si O Si O O O Hf O O Hf O O Hf O O O Hf O O Hf Hf Hf O O Hf Hf O O O Hf Hf O O O O O O O Hf O Hf Hf Hf O O O O O O O Hf O O Hf O O Hf O Hf O O O Hf Hf O Hf O O O O O O O O Hf Hf O O Eu O O Eu Eu O Rb O Eu Rb O Rb O Rb O", "tags": "1001110110101101100000101001101011100010000010100111001000101100001101112212211111121222211122112122221221111212122211112211211111112121122221211111111111111111", "positions_angstrom": [[7.649, 0.304, 12.651], [8.244, 7.063, 5.435], [1.873, 1.411, 7.254], [3.376, 5.47, 11.334], [2.337, 6.276, 10.411], [2.914, 5.907, 12.81], [1.326, 9.439, 7.524], [6.306, 4.987, 10.79], [9.908, 2.658, 9.897], [7.905, 9.722, 8.731], [8.988, 5.419, 13.821], [9.821, 8.393, 6.713], [3.061, 8.488, 12.398], [-0.165, 0.992, 12.648], [4.308, 3.884, 6.644], [2.338, 0.598, 11.884], [5.796, 3.502, 10.278], [9.495, 9.501, 9.06], [7.973, 9.884, 5.52], [5.726, 4.216, 5.92], [7.394, 2.097, 5.788], [3.8, 10.243, 7.749], [8.624, 0.74, 15.088], [7.485, 3.846, 7.837], [7.266, 5.701, 9.656], [7.238, 3.66, 6.224], [0.405, 1.994, 7.004], [0.762, 2.508, 10.754], [6.775, 4.105, 14.668], [1.698, 5.361, 7.99], [6.42, 9.614, 11.489], [2.68, 9.256, 8.371], [3.315, 3.933, 10.767], [3.236, 9.811, 11.484], [8.77, 1.782, 10.689], [7.784, 0.582, 7.85], [1.443, 4.853, 6.46], [3.001, 4.612, 5.949], [1.862, 2.81, 13.215], [8.394, 4.509, 5.445], [8.338, 4.94, 8.695], [3.43, 1.327, 7.644], [1.965, 6.646, 8.93], [0.536, 7.417, 8.986], [7.813, 10.035, 14.318], [4.382, 4.26, 8.248], [9.382, 4.2, 9.713], [0.031, 8.687, 8.116], [7.431, 8.528, 7.692], [2.67, 9.532, 9.973], [4.884, 10.191, 11.551], [6.854, 8.262, 12.051], [0.649, 3.451, 6.367], [0.347, 5.81, 5.656], [6.99, 9.945, 10.007], [4.195, 2.248, 6.556], [9.213, 5.822, 5.972], [9.158, 5.789, 7.598], [7.883, 4.319, 13.526], [9.852, 1.128, 6.124], [3.244, 7.277, 14.902], [1.292, 1.832, 12.171], [8.248, 0.815, 6.296], [3.086, 7.684, 8.311], [8.273, 8.459, 6.277], [10.147, 2.132, 8.399], [2.452, 7.396, 13.505], [4.312, 3.356, 9.61], [3.798, 1.894, 9.116], [8.797, 1.52, 12.295], [0.888, 7.706, 13.723], [4.95, 5.871, 11.061], [8.804, 0.402, 21.926], [4.88, 9.238, 22.627], [4.995, 3.784, 18.219], [3.606, 2.096, 23.825], [5.079, 5.559, 22.315], [8.488, 9.059, 20.155], [6.853, 6.374, 21.267], [3.536, 3.837, 19.598], [0.732, 1.767, 20.59], [2.451, 0.013, 14.647], [9.692, 7.294, 18.31], [2.5, 7.121, 23.571], [9.713, 2.952, 18.506], [0.712, 3.772, 22.132], [4.973, 2.026, 22.284], [7.433, 0.359, 23.463], [0.042, 5.768, 22.114], [0.691, 9.361, 20.285], [6.328, 9.746, 14.778], [6.742, -0.514, 19.874], [2.259, 3.775, 23.434], [3.06, 9.076, 24.02], [8.598, 3.176, 21.568], [4.477, 5.521, 20.223], [-0.359, 1.97, 22.392], [2.032, 0.485, 20.267], [5.679, 7.507, 23.116], [6.528, 5.346, 23.812], [3.466, 3.679, 21.789], [5.994, 3.744, 21.908], [1.717, 0.122, 18.384], [8.394, 8.88, 23.425], [0.805, 7.716, 22.662], [0.088, 5.048, 18.214], [7.424, 6.93, 16.132], [2.632, 0.324, 16.544], [8.089, 3.196, 19.591], [7.654, 6.98, 22.986], [5.064, 9.007, 20.546], [8.802, 2.029, 23.944], [4.548, 6.764, 17.459], [1.128, 2.105, 23.997], [1.23, 5.53, 23.876], [0.784, 0.113, 22.456], [6.785, 1.643, 19.817], [4.426, 7.33, 19.467], [8.489, 2.868, 13.069], [0.608, 1.351, 16.19], [9.891, 9.209, 21.863], [3.533, 7.149, 21.913], [9.167, 7.247, 21.567], [5.484, 1.844, 18.058], [5.817, -0.584, 24.202], [2.66, 7.475, 16.874], [2.585, 7.72, 18.912], [6.103, -0.128, 18.059], [1.145, 6.106, 16.789], [0.088, 9.143, 18.378], [9.299, 1.658, 16.899], [7.642, 5.022, 19.016], [7.566, 3.672, 23.31], [6.564, 7.863, 18.9], [6.097, 0.298, 21.898], [1.906, 4.222, 18.659], [7.334, 2.541, 17.421], [6.327, 2.111, 23.793], [8.958, 5.405, 23.322], [3.483, 0.3, 21.949], [3.684, 5.387, 23.834], [8.196, 6.898, 19.738], [2.359, 0.495, 23.595], [3.889, 1.793, 19.71], [0.969, 8.864, 16.553], [5.943, 8.553, 16.707], [8.882, 8.832, 14.244], [9.232, -0.019, 17.848], [6.906, 4.877, 16.814], [0.355, -0.431, 14.586], [9.258, 4.82, 16.701], [2.405, 3.869, 15.539], [4.102, 1.633, 16.626], [9.608, 6.74, 15.5], [4.7, 1.636, 13.793], [10.056, 5.425, 20.137], [5.724, 6.786, 13.797], [3.75, 9.235, 16.862], [9.411, 7.242, 11.726], [7.121, 4.83, 12.142]]}, "run_times": ["melt and quench of 2 cells with the learned potential PET-MAD, 64 runs (160 atoms): 1,997 to 6,272 s each on 4 vCPUs (AMD EPYC, Intel Xeon).", "r²SCAN relaxation in VASP, 124 runs (160 atoms): 859 to 5,820 s each on 16 vCPUs (AMD EPYC, Intel Xeon).", "HSE06 single point in VASP, 4 runs (160 atoms): 1,174 to 1,704 s each on 16 vCPUs (AMD EPYC).", "r²SCAN relaxation in VASP, with no result as it passed its time limit: 24,004 s on 16 vCPUs (AMD EPYC)."]}